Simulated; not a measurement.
{"formula": "Ba2CaB6O12", "space_group": "R-3c", "property": "electric field gradients and quadrupole couplings", "method": {"name": "r²SCAN", "program": "dft", "known_error": "In our tests on 74 crystals, 83 quadrupole couplings of various elements lay typically 10% from the measured ones, and within 25% four times in five, though small ones can be far off."}, "notes": ["The gradients are for atoms at rest. Vzz is the tensor's principal value of largest size. A coupling is the size of eQVzz/h, for the isotope's tabulated quadrupole moment Q (Stone, IAEA, INDC(NDS)-0833, 2021). A site's number counts its element's sites in the structure's order.", "The remaining notes are on the crystal's structure and ground state.", "The gap in r²SCAN is typically 20 to 30% too narrow, by our tests."], "values": {"sites": {"Ba": {"Vzz_1e21_V_per_m2": 9.66, "asymmetry": 0.0, "isotope": "137Ba", "quadrupole_coupling_size_MHz": 55.1, "highest_NQR_line_MHz": 27.5}, "Ca": {"Vzz_1e21_V_per_m2": -3.63, "asymmetry": 0.0, "isotope": "43Ca", "quadrupole_coupling_size_MHz": 3.58, "highest_NQR_line_MHz": 0.767}, "B": {"Vzz_1e21_V_per_m2": 2.56, "asymmetry": 0.65, "Vzz_axis": "along c", "isotope": "11B", "quadrupole_coupling_size_MHz": 2.51, "highest_NQR_line_MHz": 1.34}, "O1": {"Vzz_1e21_V_per_m2": -6.07, "asymmetry": 0.33, "isotope": "17O", "quadrupole_coupling_size_MHz": 3.75, "highest_NQR_line_MHz": 1.1}, "O2": {"Vzz_1e21_V_per_m2": 7.75, "asymmetry": 0.49, "isotope": "17O", "quadrupole_coupling_size_MHz": 4.79, "highest_NQR_line_MHz": 1.38}}}, "structure": {"cell": {"a": 7.153, "c": 35.59}, "sites": [["Ba", "12c", 0, 0, 0.1462], ["Ca", "6a", 0, 0, 0.25], ["B", "36f", 0.0457, 0.2184, 0.4582], ["O", "36f", 0.0024, 0.2507, 0.7937], ["O", "36f", 0.0437, 0.2107, 0.5428]], "relaxed_in": "r²SCAN", "starting_structure": "a calculated one from the Materials Cloud three-dimensional crystals database, as copied in the data set Massive Atomic Diversity"}, "ground_state": {"method": "r²SCAN", "program": "dft", "energy_above_hull_meV_per_atom": 0, "magnetic_order": "none"}, "notes_on_the_results": {"notes": ["By Löwdin's projections, B's p orbital along the axis of Vzz holds 0.53 electrons, and the two across it 0.63 each on average. These counts move charge from anions to cations, so they compare only between sites with like neighbours, and to about 0.03 electron. In our tests an imbalance of under 0.2 electron followed the gradient poorly."]}, "run_times": {"this_property": ["r²SCAN single point with electric field gradients (42 atoms, 108 k-points): 9 s on 16 vCPUs (AMD EPYC).", "r²SCAN single point (42 atoms, 108 k-points): 14 s on 16 vCPUs (AMD EPYC).", "Together these used 6.1 vCPU-minutes."]}}